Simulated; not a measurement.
{"formula": "Y4NiIn", "space_group": "F-43m", "property": "orbital make-up of the electronic states", "method": {"name": "r²SCAN, with Löwdin's projections of the states", "program": "our DFT code", "known_error": "In our tests on 61 crystals, our DFT code and VASP agreed within 0.05 eV on a centre and 1 point on a share nine times in ten, but another choice of orbitals often changes a share by 10 to 60% of itself, and typically moves a centre by 0.1 eV, or by 0.3 for an early metal's d and 0.7 for a metal's p."}, "notes": ["Our DFT code projects the states on free atoms' orbitals, made orthogonal by Löwdin's method, and our own script averages over energy, so counts and shares are approximate.", "A shell's centre is the mean energy of the middle 80% of its filled states, over all its element's atoms, and its marks are the means around their 10% and 90% points. Its count includes its share of the bonds, so a formally empty shell has one too.", "Energies are from the Fermi level, and states are counted down to −12 eV, or −17 for Y 4d, In 5s and In 5p. A shell may have gaps between its marks, so its centre is a mean and needn't be a level. Weight in a distant band can pull a mark far out, and the centre too.", "Densities of states are of both spins, and are converged to about 5%, except beside narrow peaks and in dips. Those at the Fermi level are averaged over about 0.1 eV, so beside a steep edge they take in its tail.", "The rest of the states lies in shells that aren't named, such as most elements' outer s, or in no orbital, as between the atoms. Most metals' empty p shells aren't projected on, so their neighbours' counts and shares take in part of that weight.", "The d shell of Y is wide enough to take in part of the neighbours' states, so its weight in the filled states and at the Fermi level can be too high.", "These states are calculated without spin–orbit coupling, which would split In 5p."], "values": {"filled_shells": {"Y 4d": {"electrons_per_atom": 2.1, "centre_eV": -1.4, "lower_mark_eV": -3.3, "upper_mark_eV": -0.3}, "Ni 3d": {"electrons_per_atom": 8.8, "centre_eV": -2.04, "lower_mark_eV": -2.4, "upper_mark_eV": -1.6}, "In 5s": {"electrons_per_atom": 1.1, "centre_eV": -5.81, "lower_mark_eV": -7.8, "upper_mark_eV": -3.1}, "In 5p": {"electrons_per_atom": 2.5, "centre_eV": -2.11, "lower_mark_eV": -5.2, "upper_mark_eV": -0.5}}, "states_at_the_fermi_level_per_eV_per_atom": 0.99, "mean_states_per_eV_per_atom_in_ranges_from_the_fermi_level": {"−1.5 to 0 eV": 0.8, "−0.3 to 0 eV": 0.66, "0 to 0.3 eV": 0.96, "0 to 1.5 eV": 1.0}, "shares_at_the_fermi_level_percent": {"Y 4d": 68, "In 5p": 7, "Ni 3d": 6, "the rest": 18}, "states_at_the_fermi_level_per_eV_per_atom_of_its_element": {"Y 4d": 1.02, "Ni 3d": 0.36, "In 5s": 0.025, "In 5p": 0.43}}, "structure": {"cell": {"a": 13.604}, "sites": [["Y", "16e", 0.0984, 0.0984, 0.0984], ["Y", "24f", 0.3114, 0, 0], ["Y", "24g", 0.5613, 0.25, 0.25], ["Ni", "16e", 0.8924, 0.8924, 0.8924], ["In", "16e", 0.3327, 0.3327, 0.3327]], "relaxed_in": "r²SCAN", "starting_structure": "a calculated one from the Alexandria database"}, "ground_state": {"method": "r²SCAN", "program": "our DFT code", "energy_above_hull_meV_per_atom": 13, "magnetic_order": "none"}, "notes_on_the_results": {"notes": ["Within 1.5 eV of the Fermi level the density of states, per eV and atom and averaged over about 0.1 eV, is highest (1.65) at +0.80 eV. It stays above half of that from +0.33 to +0.93 eV. Within 1.5 eV of the Fermi level it is lowest (0.38) at the lower end of that range."]}, "run_times": {"this_property": ["Our DFT code, r²SCAN single point with density of states (24 atoms, 5×5×5 k-mesh, 9×9×9 k-mesh for the density of states): 2.4 min on 16 vCPUs (Intel Xeon)."]}}